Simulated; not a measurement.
{"formula": "HfTi2Ni2Pd2As4", "space_group": "Pm", "property": "band gap", "method": {"name": "HSE06, without phonons or spin–orbit coupling, but for the values that name the coupling", "program": "dft", "known_error": "In our tests HSE06 closed several narrow gaps, of up to 0.3 eV, and an optical one of 0.75 eV. A zero can also be false where the real crystal has a lower symmetry."}, "caution": "The crystal's structure or ground state is in some doubt; see the notes after the results.", "values": {"band_gap_eV": 0.0, "band_gap_with_spin_orbit_eV": 0.0}, "structure": {"cell": {"a": 6.331, "b": 3.786, "c": 7.307, "beta": 90.07}, "sites": [["Hf", "1a", 0, 0, 0], ["Ti", "1b", 0.0693, 0.5, 0.6257], ["Ti", "1b", 0.5618, 0.5, 0.4846], ["Ni", "1b", 0.16, 0.5, 0.2539], ["Ni", "1b", 0.6756, 0.5, 0.8631], ["Pd", "1a", 0.3823, 0, 0.7428], ["Pd", "1a", 0.8974, 0, 0.3719], ["As", "1a", 0.299, 0, 0.4047], ["As", "1a", 0.7793, 0, 0.6894], ["As", "1b", 0.2959, 0.5, 0.9498], ["As", "1b", 0.7474, 0.5, 0.177]], "relaxed_in": "r²SCAN", "starting_structure": "a calculated one from the Open Quantum Materials Database"}, "ground_state": {"method": "r²SCAN", "program": "dft", "energy_above_hull_meV_per_atom": 38, "band_gap_eV": 0.0, "band_gap_with_spin_orbit_eV": 0.0, "magnetic_order": "none"}, "notes_on_the_results": {"notes": ["The valence and conduction bands overlap, by at least 0.27 eV.", "When HSE06 is made self-consistent with spin–orbit coupling, any gap is still under 0.05 eV.", "The remaining notes are on the crystal's structure and ground state.", "The ground state's bands, in r²SCAN, touch or overlap only slightly, and that functional can close a real gap."]}, "run_times": {"this_property": ["HSE06 single point with band energies (11 atoms, 105 k-points, bands at 16 k-points): 75 s on 16 vCPUs (Intel Xeon).", "HSE06+SOC single point with band energies (11 atoms, 105 k-points, bands at 4 k-points): 3.5 min on 32 vCPUs (AMD EPYC).", "Together these used 2.2 vCPU-hours."]}}